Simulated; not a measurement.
{"formula": "Sc3Au2Al3", "space_group": "P-62m", "property": "electric field gradients and quadrupole couplings", "method": {"name": "r²SCAN", "program": "dft", "known_error": "These runs use's own PAW data, which differ from the ground state's."}, "notes": ["The gradients are for atoms at rest. Vzz is the tensor's principal value of largest size. A coupling is the size of eQVzz/h, for the isotope's tabulated quadrupole moment Q (Stone, IAEA, INDC(NDS)-0833, 2021).", "Spin–orbit coupling is left out, which can move the gradients at and beside Au. In our tests it moved some heavy elements' by next to nothing, and Bi's in Bi₂Se₃ by over half."], "caution": "Some of these results are doubtful; see the notes after them.", "values": {"sites": {"Sc": {"Vzz_1e21_V_per_m2": 2.55, "asymmetry": 0.75, "isotope": "45Sc", "quadrupole_coupling_size_MHz": 13.5, "highest_NQR_line_MHz": 2.73}, "Au": {"Vzz_1e21_V_per_m2": 15.7, "asymmetry": 0.0, "Vzz_axis": "along c", "isotope": "197Au", "quadrupole_coupling_size_MHz": 208, "highest_NQR_line_MHz": 104}, "Al": {"Vzz_1e21_V_per_m2": -1.97, "asymmetry": 0.47, "isotope": "27Al", "quadrupole_coupling_size_MHz": 6.99, "highest_NQR_line_MHz": 2.02}}}, "structure": {"cell": {"a": 7.174, "c": 3.459}, "sites": [["Sc", "3f", 0.4048, 0, 0], ["Au", "2d", "1/3", "2/3", 0.5], ["Al", "3g", 0.7708, 0, 0.5]], "relaxed_in": "r²SCAN", "starting_structure": "a calculated one from the Alexandria database"}, "ground_state": {"method": "r²SCAN", "program": "dft", "energy_above_hull_meV_per_atom": 93, "magnetic_order": "none"}, "notes_on_the_results": {"notes": ["By Löwdin's projections in the DFT code, Au's d orbitals hold 9.53 electrons, and dxy + dx²−y² − (dxz + dyz)/2 − dz² is −0.03, with z along the axis of Vzz. These counts move charge from anions to cations, so they compare only between sites with like neighbours, and to about 0.03 electron. A positive imbalance makes Vzz more positive, but uneven p orbitals, which aren't counted, often outweigh it.", "The gradient at Au is less sure than the known error says. Those of linear gold(I) were 11 to 38% too small, and those of square-planar gold(III) up to 1.9 mm/s off, most of all where the measured one is near zero.", "At Sc and Al, a coarser mesh of k-points may change the gradient by up to a quarter, or by 0.04 × 10²¹ V/m² where it is small."]}, "run_times": {"this_property": ["r²SCAN single point with electric field gradients (8 atoms, 3,456 k-points): 1.9 min on 4 vCPUs (Intel Xeon).", "r²SCAN single point with electric field gradients on a coarser k-mesh as a check (8 atoms, 1,458 k-points): 24 s on 4 vCPUs (Intel Xeon).", "r²SCAN single point (8 atoms, 686 k-points): 32 s on 4 vCPUs (Intel Xeon).", "Together these used 11 vCPU-minutes."]}}